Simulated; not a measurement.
{"formula": "C19H14NP", "space_group": "P-1", "property": "electric field gradients and quadrupole couplings", "method": {"name": "r²SCAN+rVV10", "program": "dft", "known_error": "In our tests on 74 crystals, 83 quadrupole couplings of various elements lay typically 10% from the measured ones, and within 25% four times in five, though small ones can be far off."}, "notes": ["The gradients are for atoms at rest. Vzz is the tensor's principal value of largest size. A coupling is the size of eQVzz/h, for the isotope's tabulated quadrupole moment Q (Stone, IAEA, INDC(NDS)-0833, 2021). A site's number counts its element's sites in the structure's order.", "Our tests had no ²H, and no ¹⁴N in a molecule. Where water or a CH₃, NH₃ or NH₄ group turns, a measured coupling is an average, and can be far smaller.", "The remaining notes are on the crystal's structure and ground state.", "In a crystal of molecules, the gap in r²SCAN+rVV10 was typically 35 to 45% narrower than by G₀W₀ in our tests."], "structure": {"cell": {"a": 8.294, "b": 9.896, "c": 10.26, "alpha": 107.15, "beta": 103.63, "gamma": 108.66}, "sites": [["C", "2i", 0.0109, 0.207, -0.0023], ["C", "2i", 0.0374, 0.5801, 0.383], ["C", "2i", 0.0411, 0.7174, 0.4727], ["C", "2i", 0.0722, 0.3378, 0.9671], ["C", "2i", 0.1045, 0.2083, 0.1304], ["C", "2i", 0.1161, 0.1251, 0.445], ["C", "2i", 0.122, 0.2655, 0.5405], ["C", "2i", 0.1275, 0.5381, 0.7215], ["C", "2i", 0.2259, 0.4708, 0.069], ["C", "2i", 0.2574, 0.341, 0.2326], ["C", "2i", 0.2908, 0.3843, 0.646], ["C", "2i", 0.2899, 0.5203, 0.7361], ["C", "2i", 0.3199, 0.4738, 0.2029], ["C", "2i", 0.3451, 0.0628, 0.8588], ["C", "2i", 0.3635, 0.1807, 0.8085], ["C", "2i", 0.4304, 0.9644, 0.8224], ["C", "2i", 0.4444, 0.8963, 0.3129], ["C", "2i", 0.464, 0.0149, 0.2631], ["C", "2i", 0.4688, 0.2019, 0.7219], ["H", "2i", 0.0002, 0.336, 0.8632], ["H", "2i", 0.0572, 0.1074, 0.1562], ["H", "2i", 0.11, 0.895, 0.082], ["H", "2i", 0.1288, 0.6446, 0.7924], ["H", "2i", 0.163, 0.565, 0.3958], ["H", "2i", 0.1684, 0.8114, 0.5538], ["H", "2i", 0.2714, 0.573, 0.0447], ["H", "2i", 0.2635, 0.0478, 0.9263], ["H", "2i", 0.2941, 0.2549, 0.8359], ["H", "2i", 0.3279, 0.3426, 0.3373], ["H", "2i", 0.362, 0.8815, 0.3799], ["H", "2i", 0.4174, 0.6125, 0.8192], ["H", "2i", 0.3981, 0.0914, 0.2931], ["H", "2i", 0.4147, 0.872, 0.861], ["P", "2i", 0.4958, 0.351, 0.6477], ["N", "2i", 0.1106, 0.0114, 0.3654]], "relaxed_in": "r²SCAN+rVV10", "starting_structure": "a measured one from the Crystallography Open Database"}, "values": {"sites": {"C1": {"Vzz_1e21_V_per_m2": 3.23, "asymmetry": 0.06}, "C2": {"Vzz_1e21_V_per_m2": 3.12, "asymmetry": 0.01}, "C3": {"Vzz_1e21_V_per_m2": 3.24, "asymmetry": 0.28}, "C4": {"Vzz_1e21_V_per_m2": 3.21, "asymmetry": 0.08}, "C5": {"Vzz_1e21_V_per_m2": 3.13, "asymmetry": 0.07}, "C6": {"Vzz_1e21_V_per_m2": -3.69, "asymmetry": 0.05}, "C7": {"Vzz_1e21_V_per_m2": -1.89, "asymmetry": 0.13}, "C8": {"Vzz_1e21_V_per_m2": 3.39, "asymmetry": 0.08}, "C9": {"Vzz_1e21_V_per_m2": 3.02, "asymmetry": 0.11}, "C10": {"Vzz_1e21_V_per_m2": 2.85, "asymmetry": 0.14}, "C11": {"Vzz_1e21_V_per_m2": 2.61, "asymmetry": 0.34}, "C12": {"Vzz_1e21_V_per_m2": 2.87, "asymmetry": 0.13}, "C13": {"Vzz_1e21_V_per_m2": 2.42, "asymmetry": 0.49}, "C14": {"Vzz_1e21_V_per_m2": 2.98, "asymmetry": 0.15}, "C15": {"Vzz_1e21_V_per_m2": 3.17, "asymmetry": 0.09}, "C16": {"Vzz_1e21_V_per_m2": 3.12, "asymmetry": 0.15}, "C17": {"Vzz_1e21_V_per_m2": 3.2, "asymmetry": 0.07}, "C18": {"Vzz_1e21_V_per_m2": 3.09, "asymmetry": 0.06}, "C19": {"Vzz_1e21_V_per_m2": 2.24, "asymmetry": 0.66}, "H1": {"Vzz_1e21_V_per_m2": 2.86, "asymmetry": 0.05, "isotope": "2H", "quadrupole_coupling_size_MHz": 0.197, "highest_NQR_line_MHz": 0.151}, "H2": {"Vzz_1e21_V_per_m2": 2.84, "asymmetry": 0.05, "isotope": "2H", "quadrupole_coupling_size_MHz": 0.196, "highest_NQR_line_MHz": 0.15}, "H3": {"Vzz_1e21_V_per_m2": 2.89, "asymmetry": 0.05, "isotope": "2H", "quadrupole_coupling_size_MHz": 0.199, "highest_NQR_line_MHz": 0.152}, "H4": {"Vzz_1e21_V_per_m2": 2.84, "asymmetry": 0.06, "isotope": "2H", "quadrupole_coupling_size_MHz": 0.196, "highest_NQR_line_MHz": 0.15}, "H5": {"Vzz_1e21_V_per_m2": 2.86, "asymmetry": 0.05, "isotope": "2H", "quadrupole_coupling_size_MHz": 0.198, "highest_NQR_line_MHz": 0.151}, "H6": {"Vzz_1e21_V_per_m2": 2.82, "asymmetry": 0.06, "isotope": "2H", "quadrupole_coupling_size_MHz": 0.195, "highest_NQR_line_MHz": 0.149}, "H7": {"Vzz_1e21_V_per_m2": 2.86, "asymmetry": 0.06, "isotope": "2H", "quadrupole_coupling_size_MHz": 0.198, "highest_NQR_line_MHz": 0.151}, "H8": {"Vzz_1e21_V_per_m2": 2.88, "asymmetry": 0.05, "isotope": "2H", "quadrupole_coupling_size_MHz": 0.199, "highest_NQR_line_MHz": 0.152}, "H9": {"Vzz_1e21_V_per_m2": 2.84, "asymmetry": 0.07, "isotope": "2H", "quadrupole_coupling_size_MHz": 0.196, "highest_NQR_line_MHz": 0.15}, "H10": {"Vzz_1e21_V_per_m2": 2.78, "asymmetry": 0.07, "isotope": "2H", "quadrupole_coupling_size_MHz": 0.192, "highest_NQR_line_MHz": 0.148}, "H11": {"Vzz_1e21_V_per_m2": 2.84, "asymmetry": 0.06, "isotope": "2H", "quadrupole_coupling_size_MHz": 0.196, "highest_NQR_line_MHz": 0.15}, "H12": {"Vzz_1e21_V_per_m2": 2.84, "asymmetry": 0.07, "isotope": "2H", "quadrupole_coupling_size_MHz": 0.196, "highest_NQR_line_MHz": 0.15}, "H13": {"Vzz_1e21_V_per_m2": 2.87, "asymmetry": 0.05, "isotope": "2H", "quadrupole_coupling_size_MHz": 0.198, "highest_NQR_line_MHz": 0.151}, "H14": {"Vzz_1e21_V_per_m2": 2.91, "asymmetry": 0.05, "isotope": "2H", "quadrupole_coupling_size_MHz": 0.201, "highest_NQR_line_MHz": 0.154}, "P": {"Vzz_1e21_V_per_m2": -12.5, "asymmetry": 0.11}, "N": {"Vzz_1e21_V_per_m2": -8.13, "asymmetry": 0.11, "Vzz_axis": "towards a neighbouring C", "isotope": "14N", "quadrupole_coupling_size_MHz": 4.02, "highest_NQR_line_MHz": 3.13}}}, "ground_state": {"method": "r²SCAN+rVV10", "program": "dft", "energy_above_hull_meV_per_atom": 214, "magnetic_order": "none"}, "notes_on_the_results": {"notes": ["By Löwdin's projections, N's p orbital along the axis of Vzz holds 1.49 electrons, and the two across it 1.11 each on average. These counts move charge from anions to cations, so they compare only between sites with like neighbours, and to about 0.03 electron. In our tests such counts followed large changes of a gradient, but not always those of about 10%.", "The remaining notes are on the crystal's structure and ground state.", "Its volume ends 5% smaller than in the measured structure from which it began. The calculation leaves out thermal and zero-point expansion."]}, "run_times": {"this_property": ["r²SCAN+rVV10 single point with electric field gradients (70 atoms, 80 k-points): 35 s on 16 vCPUs (AMD EPYC).", "r²SCAN+rVV10 single point (70 atoms, 80 k-points): 58 s on 16 vCPUs (AMD EPYC).", "Together these used 25 vCPU-minutes."]}}